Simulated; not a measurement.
{"formula": "NaPaTiO5", "space_group": "C2/c", "property": "orbital make-up of the electronic states", "method": {"name": "r²SCAN, with Löwdin's projections of the states", "program": "our DFT code", "known_error": "In our tests on 61 crystals, our DFT code and VASP agreed within 0.05 eV on a centre and 1 point on a share nine times in ten, but another choice of orbitals often changes a share by 10 to 60% of itself, and typically moves a centre by 0.1 eV, or by 0.3 for an early metal's d and 0.7 for a metal's p."}, "notes": ["Our DFT code projects the states on free atoms' orbitals, made orthogonal by Löwdin's method, and our own script averages over energy, so counts and shares are approximate.", "A shell's centre is the mean energy of the middle 80% of its filled states, over all its element's atoms, and its marks are the means around their 10% and 90% points. Its count includes its share of the bonds, so a formally empty shell has one too.", "What a shell has below the lowest energy that is counted, as in the 2s bands of N, O and F, is left out, so its count can be short.", "Energies are from the valence-band top, and states are counted down to −12 eV. A shell may have gaps between its marks, so its centre is a mean and needn't be a level. Weight in a distant band can pull a mark far out, and the centre too.", "In reality the 5f states of Pa are much changed by spin–orbit coupling and by correlation, which are left out, so their figures are only a rough guide.", "The shares of the highest filled and the lowest empty state are means over any states that are degenerate with them. Those within 0.3 eV can differ, since a flatter band nearby can outweigh that state.", "The rest of the states lies in shells that aren't named, such as most elements' outer s, or in no orbital, as between the atoms. Most metals' empty p shells aren't projected on, so their neighbours' counts and shares take in part of that weight.", "The d shell of Pa is wide enough to take in part of the neighbours' states, so its weight in the filled states can be too high.", "The remaining notes are on the crystal's structure and ground state.", "Few compounds of Pa have been made, so a missing competing phase is likelier than usual.", "Where empty 5f levels set the gap, that in r²SCAN can be far narrower than a hybrid functional's, and we haven't tested it against measurement.", "With spin–orbit coupling a gap in r²SCAN is usually too narrow, so it needn't be nearer the real one than the gap without."], "structure": {"cell": {"a": 7.94, "b": 9.229, "c": 8.07, "beta": 117.16}, "sites": [["Na", "4e", 0, 0.3224, 0.25], ["Pa", "4a", 0, 0, 0], ["Ti", "4e", 0, 0.6582, 0.25], ["O", "4e", 0, 0.0737, 0.25], ["O", "8f", 0.0434, 0.2281, 0.5883], ["O", "8f", 0.1935, 0.4668, 0.873]], "relaxed_in": "r²SCAN", "starting_structure": "a calculated one from the Alexandria database"}, "values": {"filled_shells": {"Pa 6d": {"electrons_per_atom": 1.6, "centre_eV": -2.73, "lower_mark_eV": -3.4, "upper_mark_eV": -1.5}, "Pa 5f": {"electrons_per_atom": 1.5, "centre_eV": -1.55, "lower_mark_eV": -2.4, "upper_mark_eV": -0.5}, "Ti 3d": {"electrons_per_atom": 2.0, "centre_eV": -2.34, "lower_mark_eV": -3.3, "upper_mark_eV": -1.2}, "O 2p": {"electrons_per_atom": 4.7, "centre_eV": -1.72, "lower_mark_eV": -3.1, "upper_mark_eV": -0.5}}, "shares_within_0.3_eV_of_the_valence_band_top_percent": {"O 2p": 85, "Pa 5f": 7, "Ti 3d": 1, "Pa 6d": 1, "the rest": 7}, "shares_within_0.3_eV_of_the_conduction_band_bottom_percent": {"Pa 5f": 94, "Ti 3d": 5}, "shares_of_the_highest_filled_state_percent": {"O 2p": 73, "Pa 5f": 15, "the rest": 11}, "shares_of_the_lowest_empty_state_percent": {"Pa 5f": 99, "Ti 3d": 1}}, "ground_state": {"method": "r²SCAN", "program": "our DFT code", "energy_above_hull_meV_per_atom": 73, "magnetic_order": "none"}, "run_times": {"this_property": ["Our DFT code, r²SCAN single point with density of states (16 atoms, 100 k-points, 800-point k-mesh for the density of states): 20 s on 16 vCPUs (AMD EPYC)."]}}